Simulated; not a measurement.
{"formula": "AgHgS", "space_group": "C2/m", "property": "effective masses", "method": {"name": "r²SCAN+rVV10 without spin–orbit coupling or phonons, as the bare bands' conductivity masses, averaged over each edge's carriers at 300 K", "program": "The DFT code and BoltzTraP2 26.3.1", "known_error": "In our tests against HSE06 with spin–orbit coupling, r²SCAN's mean masses were 8% off for the electrons of 12 semiconductors and 13% off for the holes of nine, which were mostly too light."}, "notes": ["A carrier's mass is the harmonic mean over directions.", "The distance to the next band is the least at one k-point, among the states within 0.1 eV of the edge.", "Spin–orbit coupling on its heavy atoms can change the masses markedly.", "Coordinates of k are in the reciprocal axes of the conventional cell.", "The remaining notes are on the crystal's structure and ground state.", "r²SCAN+rVV10 puts Cu's and Ag's filled d levels too high, so such a compound's gap is typically 0.6 to 1.1 eV too narrow, and can close."], "caution": "Some of these results are doubtful; see the notes after them.", "structure": {"cell": {"a": 6.096, "b": 6.064, "c": 7.827, "beta": 107.19}, "sites": [["Ag", "4e", 0.25, 0.25, 0], ["Hg", "4i", 0.138, 0, 0.4019], ["S", "4i", 0.4214, 0, 0.2381]], "relaxed_in": "r²SCAN+rVV10", "starting_structure": "a calculated one from the Alexandria database"}, "values": {"electron_mass_mₑ": 0.32, "electron_masses_by_direction_mₑ": {"at 10° from [10−1]": 0.15, "along b": 0.57, "at 5° from [101]": 0.99}, "electron_density_of_states_mass_mₑ": 0.44, "effective_density_of_conduction_states_at_300_K_per_cm3": 7.3e+18, "conduction_bottom_at": "zone-boundary point k = (1, 0, −0.5)", "distance_to_the_next_conduction_band_eV": 0.06, "hole_mass_mₑ": 0.8, "hole_masses_by_direction_mₑ": {"at 8° from a": 0.47, "along b": 0.98, "at 8° from the normal to the ab plane": 1.6}, "hole_density_of_states_mass_mₑ": 2.7, "effective_density_of_valence_states_at_300_K_per_cm3": 1.1e+20, "valence_top_at": "Γ", "distance_to_the_next_valence_band_eV": 0.84}, "ground_state": {"method": "r²SCAN+rVV10", "program": "dft", "energy_above_hull_meV_per_atom": 24, "magnetic_order": "none"}, "notes_on_the_results": {"notes": ["HSE06 puts the valence top near k = (0, 0.12, 0.5), so the holes' masses may differ from these."]}, "run_times": {"this_property": ["r²SCAN+rVV10 single point with band energies (6 atoms, 72 k-points, bands at 114 k-points): 11 s on 4 vCPUs (AMD EPYC).", "r²SCAN+rVV10 single point with band energies, 4 runs (6 atoms, 72 k-points): from 8 s (bands at 260 k-points) to 13 s (bands at 320 k-points) on 16 vCPUs (AMD EPYC), summing to 40 s.", "BoltzTraP2, band interpolation and Boltzmann transport (6 atoms, 3 bands, 635 irreducible k-points): 6 s on 4 vCPUs (AMD EPYC).", "Together these used 12 vCPU-minutes."]}}